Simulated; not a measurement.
{"material": "amorphous Zn₆₇Ga₃₃ oxide", "family": "amorphous oxide semiconductors", "design": {"base": "Zn", "second": "Ga", "second_percent": 33, "third": null, "third_percent": 0, "fourth": null, "fourth_percent": 0}, "nominal_atomic_percent": {"Ga": 15.24, "O": 53.81, "Zn": 30.95}, "method": "One cell of this glass, which learned potentials quenched from the melt and DFT then relaxed. One cell's values scatter about the glass's. Springs kept the hot anions from pairing. So fast a quench leaves more disorder than a real glass has, and the composition may really crystallise or unmix. VASP then calculated the cells in r²SCAN+rVV10 at one k-point, without spin. A cell counts as relaxed if no force is over 0.15 eV/Å. A learned potential proposes how the ions follow a strain or a field, and directions in which it slides are pinned. That can leave one cell's modulus a fifth too high. The moduli are Voigt's averages, an upper bound. Neighbours are counted within 1.32 times the cation's usual distance to its three nearest anions, and their means are over the cations. The mean bond length averages each kind of bond's median. The formation energy is from the elements' crystals and molecules, whose runs had their own cutoff and k-meshes, with no correction. The electrons' responses are plain r²SCAN's. ε∞ is from our DFT code, by perturbation theory on a 3×3×3 mesh, with the cells as VASP had relaxed them. The ions' part of κ is VASP's, with Born charges from a finite field at one k-point. The spectrum is VASP's, of independent electrons on a 3×3×3 mesh, with the empty bands raised by HSE06's shift. Tauc's line is fitted where α is 30,000 to 200,000 per cm, and no gap is given where it ends well below the cells' lowest transitions. The index is at 633 nm, from our DFT code's ε∞, with that spectrum's dispersion.", "check_against_measurements": {"summary": "Against measurements on dense films and bulk glasses of oxides and oxynitrides, this method's mean error, and its root-mean-square error in a change, were: density 1% low and 5% (45 cases); Young's modulus 18% low and 21% (29 cases); index 1% high and 3% (34 cases); dielectric constant κ 3% low and 37% (76 cases); Tauc gap 13% low and 23% (31 cases, and 1 with no value). Over amorphous materials of all sorts, they were 1% high and 2% for 50 bond lengths, and 1% high and 13% for 53 coordination numbers. No formation energy or thermal conductivity was compared. Those cases had ε∞ from VASP's finite field at one k-point, so the index and κ with our DFT code's ε∞ haven't been compared with measurements.", "properties": {"density": {"bar": "met", "least_change_taken_as_resolved": "12%"}, "Young's modulus": {"bar": "missed, with an error in a change of 21% (23% among films), against a bar of 11% and 64% for predicting no change", "least_change_taken_as_resolved": "26%"}, "refractive index": {"bar": "missed, with an error in a change of 4.1% among films, against a bar of 3.5% and 19% for predicting no change", "least_change_taken_as_resolved": "7%"}, "dielectric constant κ": {"bar": "missed, with an error in a change of 37% (45% among films), against a bar of 15% and 90% for predicting no change", "least_change_taken_as_resolved": "57%"}, "mean bond length": {"bar": "missed, with an error in a change of 2.7% among films, against a bar of 2% and 22% for predicting no change", "least_change_taken_as_resolved": "4%"}, "mean coordination number": {"bar": "missed, with an error in a change of 13% (15% among films), against a bar of 10% and 69% for predicting no change", "least_change_taken_as_resolved": "17%"}}}, "atoms_in_the_cell": {"Ga": 16, "O": 56, "Zn": 32}, "density_g_per_cm3": 5.389, "youngs_modulus_gpa": 93.072, "mean_coordination": 4.25, "mean_bond_length_angstrom": 1.951, "formation_energy_ev_per_atom": -1.715, "static_dielectric_constant": 11.762, "refractive_index": 2.035, "bulk_modulus_gpa": 92.31, "shear_modulus_gpa": 34.938, "electronic_dielectric_constant": 3.944, "hse06_gap_between_levels_at_gamma_ev": 2.621, "failures": [], "structure_from_the_learned_potential": {"cubic_cell_side_angstrom": 10.876, "positions_angstrom": {"Ga": [[4.912, 1.202, 0.15], [2.995, 8.188, 8.164], [1.056, 2.495, 6.83], [1.711, 7.255, 0.288], [10.518, 9.735, 4.805], [2.019, 9.012, 3.164], [7.075, 2.685, 3.059], [1.81, 5.276, 8.424], [4.612, 5.77, 9.462], [6.001, 9.624, 7.14], [9.434, 3.88, 7.848], [9.883, 1.972, 4.323], [1.116, 7.351, 5.742], [6.336, 4.086, 7.141], [0.486, 1.93, 9.699], [5.203, 9.037, 10.263]], "O": [[6.301, 4.361, 2.818], [6.408, 5.246, 5.715], [7.874, 2.357, 1.457], [7.266, 8.297, 6.385], [10.393, 2.064, 7.935], [6.095, 1.499, 4.075], [9.298, 5.098, 6.461], [10.812, 7.478, 0.923], [9.274, 4.706, 9.472], [2.627, 1.68, 6.931], [7.75, 3.047, 7.721], [5.912, 0.402, 1.44], [3.564, 4.777, 8.322], [10.449, 8.347, 6.041], [4.601, 8.173, 6.965], [1.826, 8.531, 9.854], [4.101, 5.293, 0.246], [0.398, 2.82, 5.146], [10.197, 2.499, 0.095], [10.622, 1.653, 2.666], [9.667, 5.062, 1.518], [0.606, 6.091, 4.34], [5.27, 2.054, 9.459], [4.716, 10.544, 5.933], [9.471, 0.381, 5.242], [7.642, 9.693, 3.592], [6.16, 5.572, 8.383], [1.846, 6.849, 7.394], [7.196, 0.271, 6.853], [3.288, 1.503, 3.76], [3.878, 9.542, 3.16], [5.995, 8.371, 0.902], [8.389, 6.488, 3.607], [4.046, 10.484, 10.456], [2.03, 2.893, 9.578], [8.467, 3.123, 4.26], [10.768, 8.708, 3.284], [1.457, 10.219, 1.784], [4.244, 7.601, 9.486], [5.133, 2.746, 6.878], [8.82, 7.476, 9.263], [0.729, 4.26, 7.371], [2.449, 7.96, 4.68], [1.347, 10.502, 4.647], [2.043, 9.576, 7.461], [1.318, 5.695, 10.171], [7.051, 5.105, 0.275], [6.452, 9.581, 9.008], [2.611, 7.405, 1.925], [8.847, 10.098, 0.685], [4.175, 2.646, 1.114], [5.449, 7.365, 3.951], [9.538, 9.89, 8.269], [0.687, 0.185, 10.024], [3.512, 4.715, 3.992], [1.753, 4.141, 1.959]], "Zn": [[2.22, 5.804, 3.134], [4.645, 7.963, 2.218], [5.986, 6.84, 6.787], [7.128, 9.806, 1.743], [4.272, 8.674, 4.996], [0.056, 4.72, 5.483], [1.534, 0.896, 3.129], [10.233, 6.765, 2.835], [8.205, 5.005, 4.887], [2.608, 3.992, 0.202], [10.173, 6.073, 10.575], [2.669, 10.738, 6.119], [7.748, 5.595, 2.018], [9.292, 1.071, 1.125], [10.509, 9.378, 1.413], [3.297, 3.201, 2.867], [7.674, 6.009, 9.555], [10.858, 3.515, 1.729], [8.368, 9.337, 9.782], [4.723, 0.386, 2.944], [7.309, 7.97, 4.318], [5.463, 4.159, 0.995], [0.542, 9.707, 8.641], [5.209, 5.434, 4.127], [3.68, 2.7, 8.378], [2.219, 10.274, 10.864], [7.285, 0.159, 4.875], [9.122, 0.585, 7.275], [4.515, 1.696, 5.393], [8.548, 3.707, 0.197], [9.009, 8.122, 7.376], [6.384, 1.538, 8.038]]}}, "structure_relaxed_by_dft": {"cubic_cell_side_angstrom": 10.814, "positions_angstrom": {"Ga": [[4.911, 1.199, 0.177], [2.983, 8.135, 8.119], [1.076, 2.441, 6.778], [1.739, 7.179, 0.283], [10.397, 9.678, 4.742], [1.999, 8.971, 3.146], [7.007, 2.698, 3.034], [1.802, 5.229, 8.37], [4.603, 5.714, 9.432], [5.973, 9.561, 7.109], [9.436, 3.869, 7.789], [9.81, 1.971, 4.286], [1.099, 7.318, 5.708], [6.348, 4.038, 7.095], [0.467, 1.876, 9.641], [5.198, 8.972, 10.229]], "O": [[6.222, 4.37, 2.793], [6.385, 5.2, 5.67], [7.768, 2.371, 1.405], [7.228, 8.23, 6.366], [10.361, 2.003, 7.881], [6.033, 1.524, 4.068], [9.259, 5.121, 6.417], [10.778, 7.457, 0.893], [9.217, 4.694, 9.406], [2.667, 1.655, 6.873], [7.772, 2.994, 7.653], [5.9, 0.372, 1.458], [3.558, 4.728, 8.27], [10.36, 8.294, 5.989], [4.571, 8.119, 6.933], [1.838, 8.467, 9.781], [4.02, 5.274, 0.276], [0.421, 2.788, 5.092], [10.112, 2.499, 0.074], [10.525, 1.639, 2.62], [9.58, 5.068, 1.5], [0.583, 6.069, 4.301], [5.308, 2.107, 9.46], [4.702, 10.479, 5.882], [9.394, 0.397, 5.213], [7.656, 9.659, 3.613], [6.134, 5.517, 8.325], [1.827, 6.794, 7.349], [7.158, 0.264, 6.839], [3.241, 1.491, 3.767], [3.867, 9.489, 3.131], [6.002, 8.28, 0.918], [8.336, 6.493, 3.555], [4.049, 10.44, 10.354], [2.036, 2.813, 9.531], [8.414, 3.145, 4.215], [10.707, 8.667, 3.222], [1.482, 10.19, 1.758], [4.243, 7.546, 9.452], [5.131, 2.71, 6.862], [8.816, 7.437, 9.242], [0.705, 4.203, 7.333], [2.451, 7.902, 4.654], [1.31, 10.436, 4.6], [2.019, 9.517, 7.397], [1.3, 5.622, 10.118], [6.962, 5.103, 0.244], [6.439, 9.533, 8.974], [2.614, 7.356, 1.929], [8.792, 10.047, 0.684], [4.117, 2.614, 1.139], [5.423, 7.315, 3.939], [9.479, 9.825, 8.211], [0.635, 0.127, 10.007], [3.442, 4.667, 4.089], [1.716, 4.124, 1.978]], "Zn": [[2.213, 5.783, 3.151], [4.616, 7.891, 2.206], [5.937, 6.777, 6.742], [7.115, 9.717, 1.773], [4.264, 8.626, 4.96], [0.069, 4.679, 5.422], [1.502, 0.913, 3.095], [10.173, 6.741, 2.775], [8.18, 5.031, 4.836], [2.551, 3.946, 0.216], [10.1, 6.085, 10.482], [2.654, 10.652, 6.042], [7.665, 5.594, 1.988], [9.194, 1.078, 1.102], [10.495, 9.364, 1.334], [3.258, 3.196, 2.888], [7.629, 5.996, 9.47], [10.754, 3.517, 1.715], [8.331, 9.31, 9.728], [4.693, 0.394, 2.956], [7.274, 7.936, 4.323], [5.401, 4.131, 0.982], [0.528, 9.61, 8.588], [5.144, 5.392, 4.137], [3.69, 2.669, 8.354], [2.234, 10.218, 10.779], [7.218, 0.199, 4.869], [9.072, 0.589, 7.236], [4.437, 1.723, 5.385], [8.461, 3.701, 0.151], [8.967, 8.051, 7.341], [6.377, 1.521, 8.033]]}}, "run_times": ["r²SCAN response to a field in our DFT code, 4 runs (95 to 104 atoms): 24 to 41 s each on one H100."]}